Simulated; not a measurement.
{"material": "amorphous SiO₂/largely crystalline HfO₂ with an oxide layer of 75% Gd and 25% Sr", "family": "dipole layers between amorphous silica and largely crystalline hafnia", "design": {"dopant": "Sr", "codopant": "Gd", "share": 75}, "added_cations_1e14_per_cm2": {"Gd": 5.44, "Sr": 1.81}, "method": "Learned potentials made this structure. NEP89 quenched the two films, and PET-MAD relaxed them, and then, with every mass set to 25 u, melted the middle of the stack at 5000 K, held it at 3200 K for 4.5 ps, cooled it to 1400 K in 9 ps and then to 100 K, and relaxed it. r²SCAN in VASP at 420 eV (PAW, Γ point, dipole correction) then relaxed it for up to 12 steps, towards 0.12 eV/Å. Atoms tagged 0 stayed where the potentials put them, and those tagged 2 moved as one body. A threshold shift is the vacuum step of a blank, which is the same stack with a layer of HfO₂, less this stack's. The learned potential is poor for open 4f shells, so it melted Y in place of Gd, and only the DFT relaxation tells the two apart. There Gd is trivalent, with its 4f electrons held in the core, so their levels are left out of the gap. Our DFT code has no PAW file of Eu, Gd or Yb with 4f in the core, so VASP calculated these cells. The undoped ones are our DFT code's.", "check_against_measurements": "This method missed its check: for six elements, differences between mean shifts were 0.32 V off, where 0.25 was allowed and predicting no change gives 0.44. That supports a large change's direction, and not its size. The other quantities are unchecked. Measured with Gd alone, in other stacks: about −0.35 V from a cap of unknown dose, though +0.11 V without the gate's silicon overlayer (Caraveo-Frescas et al., Applied Physics Letters, 2012). Measured with Sr alone, in other stacks: the most negative of five caps of unknown dose (Kirsch et al., Applied Physics Letters, 2008), whose shifts were 0.25 to 0.6 V in size (Sivasubramani et al., VLSI Symposium 2007).", "limits": "There is no silicon channel, gate metal or fixed charge, and the layer was put at the interface by hand. The potentials have no explicit long-range electrostatics. PET-MAD's energies favour large dipoles more than r²SCAN's do, so it probably exaggerates differences between layers. The slab's free faces can set its gap. The melt's height is fixed by an assumed volume for each oxide, which the added thickness mostly repeats.", "note": "This is one small glass. Its step scatters from glass to glass by 0.6 to 1.2 V, depending on the layer, so only the mean of many is a prediction. A state's shares are of its weight inside VASP's PAW spheres, and another division would give other shares.", "zero_of_the_shifts": "The blank only adds HfO₂ to HfO₂, which should shift nothing, yet its vacuum step lies 0.26 ± 0.05 V from that of the stack with no layer, for an unknown cause. So the zero of these shifts is unsure by about that much, and those from the blank were mostly more negative than the measured ones.", "threshold_shift_of_all_cells_V": {"mean": -0.618, "standard_error": 0.074, "cells": 128, "mean_from_the_stack_with_no_layer": -0.353}, "r2SCAN": {"vacuum_step_hafnia_less_silica_eV": -1.043, "slab_gap_eV": 4.421, "highest_filled_state_shares": {"Si": 0.0, "O": 0.95, "Hf": 0.05, "Gd": 0.0, "Sr": 0.0}, "lowest_empty_state_shares": {"Si": 0.03, "O": 0.25, "Hf": 0.16, "Gd": 0.48, "Sr": 0.08}, "threshold_shift_V": -0.789, "largest_force_left_eV_per_angstrom": 0.42, "dopants": {"Gd": {"effective_coordination_number": 4.86, "oxygen_bond_angstrom": 2.259, "share_of_its_oxygens_on_Si": 0.76, "share_of_its_oxygens_on_Hf": 0.32}, "Sr": {"effective_coordination_number": 5.36, "oxygen_bond_angstrom": 2.542, "share_of_its_oxygens_on_Si": 0.7, "share_of_its_oxygens_on_Hf": 0.3}}, "Si_O_Si_bridges": 39, "oxygens_on_one_Si": 18, "O_O_bonds": 0}, "structure_from_the_learned_potentials": {"cell_angstrom": [10.5, 10.5, 29.0], "elements": "Si O O O O Si O Si O O O O O O O O Si O O O O Si Si O Si Si Si Si O O O O O O O O O Si O O O Si Si O O O Si O Si Si Si Si O O Si O O O O O O O Si Si O O Si Si O Si O O Hf O O O Hf O O Hf O Hf Hf Hf O O O Hf Hf Hf O O O O O O O O O O O Hf O Hf Hf O O O Hf Hf O Hf O Hf O O O O O Hf Hf O O O O O Hf O O O O Hf Hf O Hf O O O O O O O Hf Hf Gd Gd Sr O O Sr O O O Gd O Gd O O O Gd O Gd O", "tags": "1111100110011010000000000111011101111111110010011001101101101011000000012121111111212112121212121221222211211111112122222122211122122111222212221111111111111111111", "positions_angstrom": [[1.537, 3.173, 12.055], [6.483, 4.393, 14.213], [8.883, 7.065, 13.789], [3.195, 7.545, 14.618], [4.2, 10.349, 10.364], [8.188, 0.898, 6.676], [1.486, 5.811, 5.027], [3.796, 1.84, 13.128], [0.011, 6.114, 11.979], [5.612, 6.841, 7.023], [10.018, 4.666, 8.286], [8.245, 3.329, 10.197], [9.346, 4.533, 13.71], [2.063, 1.444, 7.647], [8.903, 9.136, 10.243], [3.98, 1.221, 5.698], [5.26, 0.381, 6.269], [0.76, 6.857, 7.342], [5.217, 0.581, 7.869], [10.128, 4.132, 5.78], [8.543, 2.496, 7.002], [6.962, 6.324, 7.822], [1.515, 7.2, 5.936], [6.756, 0.891, 5.864], [4.861, 9.972, 8.978], [4.477, 7.439, 13.626], [9.528, 2.273, 10.361], [6.642, 0.833, 16.511], [9.312, 0.175, 5.701], [2.666, 2.012, 11.893], [5.968, 4.125, 11.509], [2.148, 7.395, 11.687], [3.102, 7.544, 6.15], [0.182, 9.589, 12.343], [5.158, 1.194, 12.662], [1.084, 3.014, 13.632], [6.355, 9.44, 9.624], [0.235, 4.093, 14.55], [1.493, 10.419, 9.844], [10.239, 1.696, 9.01], [6.738, 5.449, 9.249], [5.422, 4.433, 13.032], [1.259, 4.335, 5.74], [4.125, 8.691, 8.284], [1.442, 5.818, 9.64], [7.865, 5.227, 6.956], [2.407, 1.551, 6.016], [8.015, 5.625, 11.589], [9.104, 5.863, 12.744], [0.943, 5.465, 8.163], [9.067, 4.085, 7.035], [7.871, 9.152, 8.998], [5.443, 0.583, 15.527], [0.387, 9.993, 7.566], [9.23, 9.928, 11.697], [0.224, 3.057, 11.144], [1.448, 0.438, 5.32], [9.033, 1.028, 11.276], [6.168, 0.847, 18.118], [7.754, 7.709, 8.255], [2.152, 4.657, 11.83], [8.077, 10.421, 8.021], [7.246, 4.601, 10.574], [1.474, 6.026, 11.237], [0.643, 8.482, 5.383], [5.111, 9.277, 5.944], [0.287, 9.986, 5.943], [4.492, 8.036, 6.828], [2.027, 2.975, 5.283], [0.948, 0.635, 8.567], [1.867, 4.512, 7.243], [2.454, 2.812, 16.486], [8.465, 9.75, 22.435], [2.021, 9.865, 16.365], [4.584, 9.743, 23.921], [8.667, 0.982, 18.52], [10.163, 1.04, 19.824], [7.353, 2.296, 16.496], [3.49, 2.802, 20.217], [2.175, 6.288, 18.797], [7.694, 6.247, 16.436], [4.879, 8.012, 19.789], [0.63, 0.989, 23.532], [2.173, 9.716, 18.461], [7.35, 1.001, 22.152], [8.724, 6.214, 20.198], [6.291, 8.014, 18.21], [5.882, 0.996, 23.545], [7.458, 6.25, 18.509], [3.222, 6.234, 22.441], [0.744, 9.795, 19.921], [1.775, 9.736, 23.959], [8.79, 8.023, 18.309], [4.584, 6.238, 23.923], [5.668, 8.016, 14.601], [1.777, 6.234, 23.96], [1.115, 5.366, 14.91], [7.03, 6.25, 23.973], [1.779, 2.735, 23.959], [0.752, 6.251, 20.224], [4.634, 4.494, 21.958], [0.632, 7.987, 23.536], [4.63, 0.991, 21.96], [0.631, 4.487, 23.535], [2.235, 2.817, 18.522], [3.438, 0.935, 18.376], [4.587, 2.746, 23.914], [5.984, 2.664, 19.998], [7.498, 2.737, 18.67], [10.129, 7.988, 19.828], [3.489, 6.276, 20.319], [4.794, 0.932, 19.835], [5.978, 6.24, 19.983], [10.119, 4.501, 19.806], [9.877, 1.001, 21.948], [8.736, 2.816, 20.314], [9.882, 7.995, 21.952], [4.634, 7.986, 21.963], [9.834, 9.75, 23.906], [5.881, 4.496, 23.547], [8.468, 6.25, 22.441], [6.307, 4.45, 18.202], [7.352, 7.998, 22.155], [7.03, 2.748, 23.967], [7.027, 9.748, 23.964], [8.759, 9.665, 20.331], [4.903, 4.492, 19.77], [3.467, 9.7, 20.268], [2.104, 0.986, 22.144], [9.836, 6.244, 23.914], [0.756, 2.759, 20.016], [8.466, 2.751, 22.436], [3.22, 9.737, 22.442], [7.635, 10.01, 16.484], [7.544, 9.65, 18.683], [0.916, 1.137, 18.061], [9.879, 4.498, 21.951], [2.108, 7.985, 22.151], [7.352, 4.503, 22.157], [2.104, 4.486, 22.146], [1.075, 4.613, 18.32], [9.838, 2.746, 23.908], [5.883, 7.994, 23.55], [3.22, 2.738, 22.437], [5.972, 9.976, 11.877], [8.004, 4.219, 15.725], [3.422, 4.788, 15.632], [1.019, 7.892, 18.277], [4.707, 5.929, 13.083], [0.863, 7.637, 14.014], [10.084, 3.155, 15.683], [3.518, 8.017, 18.253], [4.17, 3.418, 13.529], [2.361, 9.592, 11.475], [4.353, 8.68, 12.567], [1.172, 1.388, 15.795], [3.57, 4.689, 18.229], [8.778, 4.372, 18.224], [7.972, 9.609, 12.672], [3.901, 9.662, 15.379], [2.968, 0.839, 14.153], [7.629, 8.05, 15.332], [6.015, 9.75, 20.068]]}, "structure_after_r2SCAN": {"cell_angstrom": [10.5, 10.5, 29.0], "elements": "Si O O O O Si O Si O O O O O O O O Si O O O O Si Si O Si Si Si Si O O O O O O O O O Si O O O Si Si O O O Si O Si Si Si Si O O Si O O O O O O O Si Si O O Si Si O Si O O Hf O O O Hf O O Hf O Hf Hf Hf O O O Hf Hf Hf O O O O O O O O O O O Hf O Hf Hf O O O Hf Hf O Hf O Hf O O O O O Hf Hf O O O O O Hf O O O O Hf Hf O Hf O O O O O O O Hf Hf Gd Gd Sr O O Sr O O O Gd O Gd O O O Gd O Gd O", "tags": "1111100110011010000000000111011101111111110010011001101101101011000000012121111111212112121212121221222211211111112122222122211122122111222212221111111111111111111", "positions_angstrom": [[1.609, 3.239, 11.862], [6.433, 4.462, 13.989], [9.09, 7.096, 13.565], [3.386, 7.447, 14.609], [4.181, 10.367, 10.343], [8.188, 0.898, 6.676], [1.486, 5.811, 5.027], [3.87, 1.839, 12.868], [-0.067, 6.08, 11.53], [5.612, 6.841, 7.023], [10.018, 4.666, 8.286], [8.267, 3.352, 10.128], [9.441, 4.556, 13.439], [2.063, 1.444, 7.647], [8.855, 9.182, 10.303], [3.98, 1.221, 5.698], [5.26, 0.381, 6.269], [0.76, 6.857, 7.342], [5.217, 0.581, 7.869], [10.128, 4.132, 5.78], [8.543, 2.496, 7.002], [6.962, 6.324, 7.822], [1.515, 7.2, 5.936], [6.756, 0.891, 5.864], [4.861, 9.972, 8.978], [4.514, 7.444, 13.436], [9.546, 2.301, 10.295], [6.541, 0.979, 16.074], [9.312, 0.175, 5.701], [2.744, 2.106, 11.639], [5.92, 4.077, 11.316], [2.048, 7.47, 11.722], [3.102, 7.544, 6.15], [0.169, 9.715, 12.43], [5.282, 1.339, 12.363], [1.144, 3.014, 13.431], [6.346, 9.431, 9.625], [0.298, 4.121, 14.329], [1.44, 10.454, 9.874], [10.207, 1.679, 8.944], [6.704, 5.446, 9.197], [5.385, 4.444, 12.807], [1.259, 4.335, 5.74], [4.125, 8.691, 8.284], [1.638, 5.847, 9.544], [7.865, 5.227, 6.956], [2.407, 1.551, 6.016], [7.916, 5.653, 11.528], [9.177, 5.901, 12.499], [0.943, 5.465, 8.163], [9.067, 4.085, 7.035], [7.864, 9.158, 9.011], [5.385, 0.639, 15.062], [0.387, 9.993, 7.566], [9.233, 10.008, 11.735], [0.285, 3.105, 10.974], [1.448, 0.438, 5.32], [9.06, 1.096, 11.274], [6.042, 0.989, 17.682], [7.754, 7.709, 8.255], [2.171, 4.75, 11.775], [8.077, 10.421, 8.021], [7.236, 4.594, 10.488], [1.498, 6.102, 11.133], [0.643, 8.482, 5.383], [5.111, 9.277, 5.944], [0.287, 9.986, 5.943], [4.492, 8.036, 6.828], [2.027, 2.975, 5.283], [0.948, 0.635, 8.567], [1.867, 4.512, 7.243], [2.436, 2.851, 16.087], [8.328, 9.879, 21.951], [1.872, 9.811, 15.917], [4.448, 9.872, 23.438], [8.531, 1.131, 18.109], [10.032, 1.154, 19.374], [7.219, 2.452, 16.097], [3.346, 2.872, 19.725], [2.014, 6.388, 18.329], [7.59, 6.4, 16.056], [4.732, 8.166, 19.319], [0.494, 1.118, 23.048], [1.99, 9.859, 18.065], [7.213, 1.13, 21.668], [8.586, 6.358, 19.723], [6.141, 8.182, 17.751], [5.745, 1.125, 23.062], [7.307, 6.409, 18.056], [3.086, 6.363, 21.957], [0.578, 9.892, 19.514], [1.639, 9.865, 23.476], [8.658, 8.187, 17.834], [4.448, 6.367, 23.439], [5.815, 8.102, 14.194], [1.64, 6.363, 23.476], [1.155, 5.408, 14.698], [6.893, 6.379, 23.49], [1.643, 2.864, 23.475], [0.608, 6.361, 19.736], [4.498, 4.623, 21.474], [0.496, 8.116, 23.053], [4.494, 1.12, 21.476], [0.495, 4.616, 23.052], [2.089, 2.924, 18.063], [3.37, 0.942, 17.841], [4.451, 2.875, 23.431], [5.831, 2.796, 19.546], [7.352, 2.87, 18.243], [9.98, 8.102, 19.365], [3.334, 6.457, 19.826], [4.659, 1.059, 19.358], [5.812, 6.398, 19.507], [9.981, 4.613, 19.344], [9.741, 1.13, 21.464], [8.597, 2.962, 19.861], [9.745, 8.124, 21.469], [4.498, 8.115, 21.479], [9.698, 9.879, 23.422], [5.744, 4.625, 23.064], [8.331, 6.379, 21.957], [6.174, 4.594, 17.785], [7.216, 8.127, 21.671], [6.894, 2.876, 23.484], [6.89, 9.877, 23.481], [8.616, 9.786, 19.87], [4.781, 4.626, 19.323], [3.305, 9.82, 19.808], [1.967, 1.115, 21.66], [9.699, 6.374, 23.43], [0.6, 2.874, 19.536], [8.329, 2.88, 21.953], [3.084, 9.866, 21.959], [7.574, 10.198, 16.115], [7.409, 9.803, 18.246], [0.846, 1.176, 17.659], [9.742, 4.627, 21.468], [1.971, 8.114, 21.667], [7.216, 4.632, 21.673], [1.967, 4.615, 21.662], [0.948, 4.71, 17.875], [9.701, 2.875, 23.424], [5.747, 8.123, 23.066], [3.084, 2.867, 21.954], [5.959, 9.939, 11.92], [8.055, 4.36, 15.39], [3.536, 4.822, 15.326], [0.902, 8.01, 17.844], [4.684, 5.95, 12.829], [0.979, 7.752, 14.077], [10.113, 3.177, 15.433], [3.444, 8.256, 17.696], [4.164, 3.419, 13.337], [2.354, 9.741, 11.577], [4.245, 8.66, 12.413], [1.192, 1.372, 15.278], [3.43, 4.799, 17.827], [8.641, 4.494, 17.786], [8.021, 9.677, 12.777], [3.999, 9.488, 15.569], [3.019, 0.732, 13.765], [7.794, 8.267, 14.929], [5.862, 9.888, 19.615]]}, "run_times": ["melt and quench of 2 cells with the learned potential PET-MAD, 64 runs (163 atoms): 2,127 to 6,183 s each on 4 vCPUs (AMD EPYC, Intel Xeon).", "r²SCAN relaxation in VASP, 128 runs (163 atoms): 764 to 6,133 s each on 16 vCPUs (AMD EPYC, Intel Xeon).", "HSE06 single point in VASP, 4 runs (163 atoms): 1,410 to 1,821 s each on 16 vCPUs (AMD EPYC, Intel Xeon)."]}